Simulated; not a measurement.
{"formula": "BiCr2SbO8", "space_group": "Cmmm", "property": "orbital make-up of the electronic states", "method": {"name": "r²SCAN+U (U = 1 eV on Cr), with Löwdin's projections of the states", "program": "our DFT code", "known_error": "In our tests on eleven compounds of Cr to Ni, VASP's U, which acts on other orbitals than our DFT code's, gave the d states 1 to 9 points more of the valence edge, in one made the lowest empty state another band's, and moved the d states' centre up by up to 0.4 eV and the anion's p down by up to 0.6 in the five where those were compared, while another choice of orbitals often changes a share by 10 to 60% of itself."}, "notes": ["Our DFT code projects the states on free atoms' orbitals, made orthogonal by Löwdin's method, and our own script averages over energy, so counts and shares are approximate.", "A shell's centre is the mean energy of the middle 80% of its filled states, over all its element's atoms, and its marks are the means around their 10% and 90% points. Its count includes its share of the bonds, so a formally empty shell has one too.", "What a shell has below the lowest energy that is counted, as in the 2s bands of N, O and F, is left out, so its count can be short.", "Energies are from the valence-band top, and states are counted down to −12 eV, or −17 for Bi 6s and Sb 5s. A shell may have gaps between its marks, so its centre is a mean and needn't be a level. Weight in a distant band can pull a mark far out, and the centre too.", "The U lowers the filled states of the shell that it acts on and raises the empty ones, so these figures depend on its size.", "The shares of the highest filled and the lowest empty state are means over any states that are degenerate with them. Those within 0.3 eV can differ, since a flatter band nearby can outweigh that state.", "The rest of the states lies in shells that aren't named, such as most elements' outer s, or in no orbital, as between the atoms. Most metals' empty p shells aren't projected on, so their neighbours' counts and shares take in part of that weight.", "These states are calculated without spin–orbit coupling, which would split Bi 6p and Sb 5p.", "The remaining notes are on the crystal's structure and ground state.", "In our tests on oxides, the gap in r²SCAN with a U missed measured ones by 0.5 eV on average, and was about as often too wide as too narrow.", "r²SCAN+U can choose the wrong magnetic order, or give one to a crystal that really has none."], "structure": {"cell": {"a": 6.468, "b": 6.606, "c": 6.329}, "sites": [["Bi", "2a", 0, 0, 0], ["Cr", "4l", 0, 0.5, 0.2571], ["Sb", "2d", 0, 0, 0.5], ["O", "4g", 0.3175, 0, 0], ["O", "4h", 0.305, 0, 0.5], ["O", "8n", 0, 0.1995, 0.2634]], "relaxed_in": "r²SCAN+U (U = 1 eV on Cr)", "starting_structure": "a calculated one from the Alexandria database"}, "values": {"filled_shells": {"Bi 6s": {"electrons_per_atom": 1.0, "centre_eV": -10.02, "lower_mark_eV": -10.5, "upper_mark_eV": -5.8}, "Bi 6p": {"electrons_per_atom": 1.1, "centre_eV": -5.29, "lower_mark_eV": -6.6, "upper_mark_eV": -2.8}, "Cr 3d": {"electrons_per_atom": 4.0, "centre_eV": -2.28, "lower_mark_eV": -5.2, "upper_mark_eV": -0.3}, "Sb 5s": {"electrons_per_atom": 0.7, "centre_eV": -8.98, "lower_mark_eV": -10.2, "upper_mark_eV": -6.5}, "Sb 5p": {"electrons_per_atom": 1.0, "centre_eV": -5.7, "lower_mark_eV": -6.7, "upper_mark_eV": -3.2}, "O 2p": {"electrons_per_atom": 5.0, "centre_eV": -3.46, "lower_mark_eV": -6.6, "upper_mark_eV": -1.4}}, "shares_within_0.3_eV_of_the_valence_band_top_percent": {"Cr 3d": 49, "O 2p": 46, "Bi 6p": 1, "the rest": 3}, "shares_within_0.3_eV_of_the_conduction_band_bottom_percent": {"O 2p": 37, "Cr 3d": 24, "Bi 6s": 24, "Sb 5s": 2, "the rest": 13}, "shares_of_the_highest_filled_state_percent": {"O 2p": 49, "Cr 3d": 48, "Bi 6p": 1, "the rest": 2}, "shares_of_the_lowest_empty_state_percent": {"Cr 3d": 33, "O 2p": 32, "Bi 6s": 22, "Sb 5s": 2, "the rest": 12}}, "ground_state": {"method": "r²SCAN+U", "program": "our DFT code", "energy_above_hull_meV_per_atom": 77, "magnetic_order": "antiferromagnetic"}, "run_times": {"this_property": ["Our DFT code, r²SCAN+U single point with density of states (24 atoms, 112 k-points, 768-point k-mesh for the density of states, spin-polarised): 79 s on 16 vCPUs (AMD EPYC)."]}}